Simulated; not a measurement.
{"formula": "LiGa2NbO6", "space_group": "C2/c", "property": "effective masses", "method": {"name": "r²SCAN without spin–orbit coupling or phonons, as the bare bands' conductivity masses, averaged over each edge's carriers at 300 K", "program": "The DFT code and BoltzTraP2 26.3.1", "known_error": "In our tests against HSE06 with spin–orbit coupling, r²SCAN's mean masses were 8% off for the electrons of 12 semiconductors and 13% off for the holes of nine, which were mostly too light."}, "notes": ["A carrier's mass is the harmonic mean over directions.", "The distance to the next band is the least at one k-point, among the states within 0.1 eV of the edge.", "Coordinates of k are in the reciprocal axes of the conventional cell.", "The remaining notes are on the crystal's structure and ground state.", "In a wide-gap oxide of Ti, V, Nb, Ta, Mo or W, the gap in r²SCAN is typically 0 to 15% below the measured edge of absorption, by our tests."], "structure": {"cell": {"a": 9.64, "b": 9.098, "c": 5.225, "beta": 99.73}, "sites": [["Li", "4e", 0, 0.0954, 0.25], ["Ga", "8f", 0.1871, 0.4115, 0.3097], ["Nb", "4e", 0, 0.755, 0.25], ["O", "8f", 0.1061, 0.2672, 0.0938], ["O", "8f", 0.1187, 0.0995, 0.6309], ["O", "8f", 0.1331, 0.4152, 0.633]], "relaxed_in": "r²SCAN", "starting_structure": "a calculated one from the Alexandria database"}, "values": {"electron_mass_mₑ": 1.8, "electron_masses_by_direction_mₑ": {"along [10−1]": 0.82, "along b": 3.8, "at 25° from the normal to the ab plane": 7.3}, "electron_density_of_states_mass_mₑ": 2.5, "effective_density_of_conduction_states_at_300_K_per_cm3": 1e+20, "conduction_bottom_at": "zone-boundary point k = (1, 0, 0)", "distance_to_the_next_conduction_band_eV": 0.38, "hole_mass_mₑ": 1.9, "hole_masses_by_direction_mₑ": {"at 9° from [10−1]": 1.0, "at 24° from [101]": 1.7, "along b": 27}, "hole_density_of_states_mass_mₑ": 3.3, "effective_density_of_valence_states_at_300_K_per_cm3": 1.5e+20, "valence_top_at": "zone-boundary point k = (1, 0, 0)", "distance_to_the_next_valence_band_eV": 0.24}, "ground_state": {"method": "r²SCAN", "program": "dft", "energy_above_hull_meV_per_atom": 48, "magnetic_order": "none"}, "run_times": {"this_property": ["r²SCAN single point with band energies, 5 runs (20 atoms, 48 k-points): from 8 s (bands at 78 k-points) to 31 s (bands at 320 k-points) on 16 vCPUs (Intel Xeon), summing to 96 s.", "BoltzTraP2, band interpolation and Boltzmann transport (20 atoms, 6 bands, 599 irreducible k-points): 7 s on 4 vCPUs (AMD EPYC).", "Together these used 26 vCPU-minutes."]}}